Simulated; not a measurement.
{"property": "core-level binding energies and their shifts (XPS)", "surface": "β-Si₃N₄(0001) with 6.0 NH₂ and 6.0 NH per nm²", "species": "What this step leaves on the surface.", "step": "First ligand exchange, on β-Si₃N₄(0001) with 6.0 NH₂ and 6.0 NH per nm²: Ta(NMe₂)₅ binds at N–H and loses NMe₂ as HNMe₂", "equation": "N–H* + Ta(NMe₂)₅ → N–Ta(NMe₂)₄* + HNMe₂", "notation": "A star marks what is bound to the surface. NMe₂ is dimethylamido.", "molecules": ["Ta(NMe₂)₅, pentakis(dimethylamido)tantalum (PDMAT)", "HNMe₂, dimethylamine"], "structure_from": "r²SCAN+rVV10 in our DFT code relaxed it, after a search with a learned potential. In that functional the step's energy is -0.21 eV, where a negative one is downhill. That doesn't show that the step occurs, and the product may have lower forms.", "series": ["Core levels after a step on several surfaces: Ta(NMe₂)₅ binds at X–H and loses NMe₂ as HNMe₂, changing the surface", "Core levels after a step on β-Si₃N₄(0001) with 6.0 NH₂ and 6.0 NH per nm²: TaL₅ binds at N–H and loses L as HL, changing the ligand L", "Core levels after a step on β-Si₃N₄(0001) with 6.0 NH₂ and 6.0 NH per nm²: a precursor of Ta binds at N–H and loses NMe₂ as HNMe₂, changing the rest of the precursor", "Core levels after a step on β-Si₃N₄(0001) with 6.0 NH₂ and 6.0 NH per nm²: Ta(NMe₂)₅ loses one NMe₂ after another, the first as it arrives from the gas, changing the number of ligands already lost"], "slab": "The slab was cut from the bulk crystal, with five atomic planes. Its lowest layers are held at the bulk's places, and their cut bonds are capped with H. Its top was annealed with the learned potential PET-MAD-S 1.6, and r²SCAN+rVV10 then chose among several forms. Here its cell has 45 Si, 73 N, 68 H, Ta and 8 C in all, on 1.50 nm², which makes 0.67 of the added species per nm². The crystal's own narrow channels run straight through the slab, to its held back.", "definition": "A binding energy is the energy that takes one electron out of that atom's core shell, with the other electrons relaxed and the nuclei held, as in the main line of an X-ray photoelectron spectrum (XPS). It counts from the clean face's vacuum level, with the substrate's own lines held where they are on the clean face, as spectra are aligned in practice. A measured spectrum counts from the sample's Fermi level, and so lies several eV lower, so it's the distances between the lines here, the substrate's included, that compare with one. A shift is this line less the other, so that a positive one is a higher binding energy. Its initial-state part is the change in the depth of the shell's Kohn–Sham level without a hole, and its final-state part is the rest, which is negative where the hole is better screened. Satellites, multiplets and vibrations are left out.", "method": "Plane-wave PAW DFT in VASP 6.6.1, in r²SCAN, HSE06 and PBEsol, all on that one structure, with a cutoff of 450 eV, real-space projectors, Gaussian smearing of 0.05 eV, the Γ point, and the Coulomb kernel cut off across the vacuum. The PAW files are Si_GW, N_GW, H, Ta_pv and C. Each energy is the difference of two self-consistent total energies, with and without the hole (ΔSCF). The hole is spherical and has no spin, and the rest of the core is frozen. The runs have no spin. The electron leaves the slab. Our own classical correction turns the thin slab, with a hole in every cell, into a thick solid with one hole. It treats the hole as a charge in a layered dielectric (after Komsa and Pasquarello, Phys. Rev. Lett. 110, 095505, 2013), whose permittivity is the slab's own answer to a field in r²SCAN. With a hole the bands' fillings are held, with few or no empty bands, so VASP's warnings of too few bands and of their order are expected. The energy is minimised until a step gains under 3 meV, or for at most 16 steps (twice, if those still gain over 30), in PBEsol from the ground state's orbitals, and then in each other functional from the last one's. That aims at the state which grows out of the ground state, though where the hole pulls an empty level down, electrons can drift into it. Charges are Bader's, from critic2, and count the hole's own. They're only a rough guide to a shift, since a hole makes its atom's basin swell, and the border between two atoms of one element moves easily. So a species' gain of Bader electrons overstates what the hole draws from the slab, most of all where its atom is bonded to the surface. A bond here is a distance within about 0.4 Å of the sum of two covalent radii.", "scale": "The calculation gives only differences, so each functional is made to match one measured line of each element, which no shift depends on: Ta 4f7/2 at 21.6 eV from the Fermi level in tantalum (as given by the X-Ray Data Booklet), with HSE06 made to match r²SCAN on TaCl5 gas instead; N 1s at 405.52 eV in NH3 gas (as given by Jana and Herbert, 2023); C 1s at 290.84 eV in CH4 gas (as given by Wang and Chong, 2025); Si 2p3/2 at 107.1 eV in SiH4 gas (our estimate from the 107.3 eV that Ozaki et al., 2016 give for Si 2p, which we take for the doublet's centre). ", "known_errors": "Our lab check was on OH, water and small molecules on oxides, half of them on TiO₂. r²SCAN missed 14 measured shifts between two lines of one element in one sample by 0.30 eV on average, or 11% of their mean size (HSE06 by 0.31 eV and PBEsol by 0.29 eV), and by 1.1 at most, and had the right sign in 14 of the 14 of 0.2 eV or more. It missed 4 distances between lines of unlike elements by 0.34 eV on average, or 0.16% (HSE06 by 0.26 eV and PBEsol by 0.53 eV), and by 0.5 at most. That met our own marks. It had no case like this one, with such a species on this sort of substrate, so these values' errors may be larger. A transition metal's own line in a compound is less sure: r²SCAN missed 6 measured shifts of Ti, Cr, Fe and Co between gases by 0.45 eV on average, or 18% (HSE06 by 0.30 eV). The scale of Ta is set in a metallic crystal, and carries over to other materials less well. On such scales r²SCAN's binding energies of gases were off from measurements by -0.1 to +0.1 eV for Sn, -1.2 to -0.3 eV for Ti, -1.1 to -0.3 eV for Cr, +0.3 to +0.4 eV for Fe and +0.2 to +0.9 eV for Co (at most 0.3%), and no other element was tested. A distance between such a line and another element's has that error too, and shifts between like compounds should be surer. On the molecules by which we chose the PAW files, r²SCAN's shifts differed on average from those of all-electron PySCF, whose whole core relaxes, by 0.19 eV for Ta (6%; 3 molecules; 0.07 eV in the final-state part alone), 0.04 eV for N (1%; 8 molecules; 0.02 eV in the final-state part alone), 0.05 eV for C (1%; 10 molecules; 0.03 eV in the final-state part alone) and 0.18 eV for Si (7%; 6 molecules; 0.11 eV in the final-state part alone). In tests on a few insulators and semiconductors, a line moved by 0.03 eV on average and 0.16 at most with the holes twice as far apart, at the same coverage (21 holes, in PBEsol); by 0.03 eV on average and 0.10 at most with a thicker slab (9 holes, in PBEsol); by 0.01 eV on average and 0.08 at most with a finer k-mesh (15 holes, in PBEsol); by 0.03 eV on average and 0.13 at most with a cutoff of 600 eV and exact projectors (9 holes, in r²SCAN). Between our thin slabs of one compound, the distance of the substrate's own lines from each other varies by up to about 0.4 eV (0.7 in SrTiO₃). No shift of a surface species from a free molecule was checked against measurements, and such a one also has the error of the face's vacuum level. The lines are for this coverage, and include the field of the species in the other cells. In three PBEsol tests outside metals, a quarter of the coverage moved a line by 0.14 to 0.37 eV, or 14 to 27% of the species' change to the vacuum level. A line also depends on its structure: bonds 0.02 Å shorter moved one molecule's Hf 4f by 0.22 eV.", "substrate": {"about": "Its own lines are of a hole on one atom near the clean slab's middle, which is only 4 Å under its outermost atoms, moved by their initial-state shifts to the mean of that element's atoms there.", "binding_energy_eV": {"Si 2p3/2": {"r²SCAN": 104.67, "HSE06": 104.68, "PBEsol": 104.55}, "N 1s": {"r²SCAN": 400.42, "HSE06": 400.44, "PBEsol": 400.55}}, "standard_deviation_of_those_atoms'_levels_in_r²SCAN_eV": {"Si": 0.05, "N": 0.1}, "electronic_permittivity_in_the_slab's_middle_in_r²SCAN": 4.1, "change_of_the_vacuum_level_from_the_clean_face's_in_r²SCAN_eV": 0.21}, "lines": [{"line": "Ta 4f7/2", "atom": "Ta1", "which_is": "Ta in C8H24N4Ta, bonded to 4 N, and to N of the surface", "atoms_like_it_with_itself": 1, "bond_lengths_ang": {"N": [2.0, 2.01, 2.08, 2.1], "surface N": [1.99]}, "height_over_the_clean_face's_outermost_heavy_atom_ang": 2.1, "binding_energy_eV": {"r²SCAN": 28.56, "HSE06": 28.53, "PBEsol": 28.06}, "shifts": [{"from": "free Ta(NMe2)5's Ta bonded to 5 N", "eV": {"r²SCAN": -0.82, "HSE06": -0.81, "PBEsol": -0.84}, "initial-state_part_in_r²SCAN_eV": -0.05, "final-state_part_in_r²SCAN_eV": -0.77}], "in_r²SCAN": {"bader_charge_without_and_with_the_hole_e": [2.56, 2.27], "species'_gain_of_bader_electrons_with_the_hole": 0.31, "correction_for_the_hole's_images_already_included_eV": 2.47}}, {"line": "N 1s", "atom": "N2", "which_is": "N in C8H24N4Ta, bonded to 2 C and Ta", "atoms_like_it_with_itself": 4, "bond_lengths_ang": {"C": [1.46, 1.46], "Ta": [2.1]}, "hydrogen_bonds": ["accepted from N, 2.40 Å from the H"], "height_over_the_clean_face's_outermost_heavy_atom_ang": 2.6, "binding_energy_eV": {"r²SCAN": 401.63, "HSE06": 401.68, "PBEsol": 401.8}, "shifts": [{"from": "the substrate's own line", "eV": {"r²SCAN": 1.21, "HSE06": 1.25, "PBEsol": 1.25}, "initial-state_part_in_r²SCAN_eV": 1.12, "final-state_part_in_r²SCAN_eV": 0.09}, {"from": "free Ta(NMe2)5's N bonded to 2 C and Ta (the mean of 5 such atoms, at 402.88 eV in r²SCAN, which lie from 402.74 to 403.32)", "eV": {"r²SCAN": -1.25, "HSE06": -1.26, "PBEsol": -1.26}, "initial-state_part_in_r²SCAN_eV": -0.4, "final-state_part_in_r²SCAN_eV": -0.85}], "in_r²SCAN": {"bader_charge_without_and_with_the_hole_e": [-1.25, -1.18], "species'_gain_of_bader_electrons_with_the_hole": 0.14, "range_of_the_like_atoms'_initial-state_shifts_from_this_one_eV": [-0.08, 0.18], "correction_for_the_hole's_images_already_included_eV": 2.49}}, {"line": "C 1s", "atom": "C3", "which_is": "C in C8H24N4Ta, bonded to 3 H and N", "atoms_like_it_with_itself": 8, "bond_lengths_ang": {"H": [1.09, 1.1, 1.1], "N": [1.45]}, "height_over_the_clean_face's_outermost_heavy_atom_ang": 3.1, "binding_energy_eV": {"r²SCAN": 289.41, "HSE06": 289.44, "PBEsol": 289.4}, "shifts": [{"from": "free Ta(NMe2)5's C bonded to 3 H and N", "eV": {"r²SCAN": -1.26, "HSE06": -1.25, "PBEsol": -1.25}, "initial-state_part_in_r²SCAN_eV": -0.44, "final-state_part_in_r²SCAN_eV": -0.82}], "in_r²SCAN": {"bader_charge_without_and_with_the_hole_e": [0.4, -0.77], "species'_gain_of_bader_electrons_with_the_hole": 0.12, "range_of_the_like_atoms'_initial-state_shifts_from_this_one_eV": [-0.12, 0.38], "correction_for_the_hole's_images_already_included_eV": 2.53}}, {"line": "N 1s", "atom": "N4", "which_is": "surface N bonded to H and Si, and to Ta of the species", "atoms_like_it_with_itself": 1, "bond_lengths_ang": {"H": [1.03], "Si": [1.75], "species Ta": [1.99]}, "hydrogen_bonds": ["donated to N, 2.07 Å from the H"], "height_over_the_clean_face's_outermost_heavy_atom_ang": 0.1, "binding_energy_eV": {"r²SCAN": 401.06, "HSE06": 401.11, "PBEsol": 401.13}, "shifts": [{"from": "the substrate's own line", "eV": {"r²SCAN": 0.64, "HSE06": 0.67, "PBEsol": 0.58}, "initial-state_part_in_r²SCAN_eV": 0.79, "final-state_part_in_r²SCAN_eV": -0.15}], "in_r²SCAN": {"bader_charge_without_and_with_the_hole_e": [-1.75, -1.46], "correction_for_the_hole's_images_already_included_eV": 2.3}}], "agreement_of_the_functionals": {"shifts_whose_sign_they_agree_on": 5, "shifts_whose_sign_they_disagree_on": 0, "their_mean_span": "0.03 eV, or 3% of the shifts' mean size"}, "clean_face's_top_atoms'_binding_energies_in_r²SCAN_eV": ["N bonded to 2 H and Si, 0.0 Å deep: 402.16", "N bonded to H and 2 Si, 1.5 Å deep: 400.95", "N bonded to 3 Si, 1.2 Å deep: 400.59", "N bonded to 3 Si, 2.9 Å deep: 400.64"], "structure": {"about": "In Å, with z along the outward normal. The atoms with lines are numbered, and the rest of the species and the slab's nearest atoms follow.", "cell_ang": [[13.158, 0.0, 0.0], [-6.579, 11.395, 0.0], [0.0, 0.0, 24.0]], "atoms": ["Ta1 0.00 0.00 0.00", "N2 0.95 1.80 0.51", "C3 -0.24 -3.00 1.02", "N4 -0.06 -0.14 -1.98", "C -2.32 -1.98 0.78", "N -0.90 -1.80 0.56", "H -2.70 -2.86 0.24", "H -2.55 -2.15 1.84", "H -2.89 -1.12 0.44", "H 0.81 -3.02 0.74", "H -0.72 -3.90 0.60", "H -0.32 -3.12 2.11", "C -2.77 1.51 0.20", "N -1.64 0.85 0.80", "C -1.74 0.83 2.24", "H -2.68 1.58 -0.88", "H -2.89 2.54 0.59", "H -3.71 0.98 0.44", "H -1.74 1.84 2.66", "H -0.91 0.28 2.68", "H -2.67 0.34 2.56", "C 2.67 -1.54 -0.08", "N 1.67 -0.85 0.70", "C 1.98 -0.90 2.10", "H 2.45 -1.51 -1.15", "H 2.77 -2.60 0.22", "H 3.66 -1.08 0.07", "H 2.99 -0.51 2.31", "H 1.27 -0.30 2.68", "H 1.94 -1.93 2.49", "C 0.31 3.04 0.93", "C 2.36 1.93 0.86", "H -0.77 3.00 0.77", "H 0.48 3.24 1.99", "H 0.71 3.90 0.37", "H 2.76 2.90 0.52", "H 2.51 1.91 1.95", "H 2.97 1.15 0.41", "H -0.28 -1.13 -2.19", "Si -0.40 0.73 -3.47", "H -1.27 -4.16 -1.27", "H 1.92 3.04 -1.29", "H -2.44 1.63 -2.93", "H -1.24 3.44 -1.26", "H -3.17 -0.23 -1.98", "H 5.36 -0.40 -1.27", "H -2.43 -3.24 -2.01", "H -4.58 -0.74 -1.27", "H 2.31 0.33 -2.86", "H 1.95 -4.47 -1.26", "H 1.04 -2.67 -2.92", "N -1.76 3.62 -2.11", "H 4.17 -2.20 -2.91", "H 3.36 3.61 -1.92", "N 4.84 -0.17 -2.11", "H 3.40 -3.99 -1.96", "H 4.21 0.61 -1.95", "N 2.39 3.43 -2.10", "N -4.16 -0.39 -2.11", "N -1.79 -4.01 -2.12", "N -2.09 0.94 -3.59", "N 0.27 2.30 -3.35"]}, "run_times": ["the ground state of a slab in VASP, in PBEsol and then r²SCAN and then HSE06, with its answer to a field (195 atoms): 1,697 s on 16 vCPUs (Intel Xeon).", "a core hole of a slab in VASP, in PBEsol and then r²SCAN and then HSE06, 4 runs (195 atoms): 1,129 to 1,753 s each on 16 vCPUs (AMD EPYC)."]}